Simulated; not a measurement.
{"formula": "AgIn2Te4", "space_group": "I-4", "property": "Bader charges", "method": {"name": "r²SCAN+rVV10, with Bader's analysis of the density", "program": "our DFT code", "known_error": "In our tests on over 100 crystals, our DFT code's and VASP's mean charges of an element differed by 0.01 e in the median, and by about 0.3 e at most, in perchlorates, where our DFT code's match a calculation with all the electrons."}, "notes": ["A Bader charge is not an oxidation state: in a salt it's usually smaller, and in an alloy it also counts how the atoms share the space.", "Our own script averages the atoms' charges, and gives any maximum of the density on a bond between two like atoms of a non-metal or metalloid to those atoms.", "Electrons between the atoms, as in an electride, count as an atom's unless the density has a maximum there.", "The values leave out spin–orbit coupling."], "values": {"mean_charges_e": {"Ag": 0.11, "In": 0.78, "Te": -0.41}, "mean_basin_volumes_Å3": {"Ag": 24.5, "In": 24.5, "Te": 40.1}}, "structure": {"cell": {"a": 6.138, "c": 12.428}, "sites": [["Ag", "2a", 0, 0, 0], ["In", "2b", 0, 0, 0.5], ["In", "2c", 0, 0.5, 0.25], ["Te", "8g", 0.215, 0.2773, 0.8626]], "relaxed_in": "r²SCAN+rVV10", "starting_structure": "a calculated one from the Open Quantum Materials Database"}, "ground_state": {"method": "r²SCAN+rVV10", "program": "our DFT code", "energy_above_hull_meV_per_atom": 65, "magnetic_order": "none"}, "run_times": {"this_property": ["Our DFT code, r²SCAN+rVV10 single point with Bader charges (7 atoms, 432 k-points): 61 s on 4 vCPUs (AMD EPYC)."]}}